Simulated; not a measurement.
{"formula": "Sr2CuO2F2", "space_group": "I4/mmm", "property": "magnetic ordering temperature, exchange couplings and magnons", "method": {"name": "r²SCAN linear response, with a classical Monte Carlo", "program": "The DFT code and UppASD 6.0.2"}, "notes": ["The spins are turned slightly, with all the electrons free to relax, and the energy is mapped on E = −Σ J e·e over pairs of unit vectors, so a positive J favours parallel spins.", "The response leaves out the U with which the crystal was relaxed.", "The Curie–Weiss temperature is much rougher than an ordering temperature, and can have the wrong sign where couplings compete.", "A coupling's neighbours are the number of such pairs that an atom of its first site has, on average.", "With the same couplings, quantum spins S would have mean-field and Curie–Weiss temperatures (S + 1)/S times as large as these classical ones.", "The remaining notes are on the crystal's structure and ground state.", "In our tests on ten oxides and oxychlorides of divalent Cu, the gap in r²SCAN with a U missed measured ones by 0.4 eV on average, and was from 1.0 too narrow to 0.4 too wide.", "r²SCAN+U can choose the wrong magnetic order, or give one to a crystal that really has none."], "caution": "Some of these results are doubtful; see the notes after them.", "values": {"neel_temperature_K": 232, "mean_field_temperature_K": 467, "curie_weiss_temperature_K": -312, "model_keeps_the_order": true, "magnon_bandwidth_meV": 527, "fastest_magnon_speed_km_per_s": 170, "mean_spins_with_what_they_induce_μB": {"Cu": 0.64}, "chief_couplings": [{"pair": "Cu–Cu", "distance_Å": 3.85, "neighbours": 4, "spins": "opposed", "J_meV": -22.5}, {"pair": "Cu–Cu", "distance_Å": 5.44, "neighbours": 4, "spins": "parallel", "J_meV": 8.4}, {"pair": "Cu–Cu", "distance_Å": 7.69, "neighbours": 4, "spins": "parallel", "J_meV": -4.2}, {"pair": "Cu–Cu", "distance_Å": 8.6, "neighbours": 8, "spins": "opposed", "J_meV": -1.5}, {"pair": "Cu–Cu", "distance_Å": 10.88, "neighbours": 4, "spins": "parallel", "J_meV": 1.7}]}, "structure": {"cell": {"a": 3.846, "c": 13.406}, "sites": [["Sr", "4e", 0, 0, 0.3735], ["Cu", "2a", 0, 0, 0], ["O", "4c", 0, 0.5, 0], ["F", "4e", 0, 0, 0.1892]], "relaxed_in": "r²SCAN+U (U = 3 eV on Cu)", "starting_structure": "a calculated one from the Open Quantum Materials Database"}, "ground_state": {"method": "r²SCAN+U", "program": "dft", "energy_above_hull_meV_per_atom": 47, "magnetic_order": "antiferromagnetic"}, "notes_on_the_results": {"notes": ["In this calculation it is an insulator.", "All of one atom's couplings add up to: Cu +121 meV. In such a sum each counts as positive where it favours this order. The model fades them out between 7 and 14 Å, and each sum is of the faded ones, though the chief couplings are given whole. In the model, parallel spins lie 101 meV per spin above this order, with the structure held.", "In the model this order is stable against every small turn, so no spiral, canting or other order lies lower.", "In one direction its order has next to no stiffness, since its layers or chains are hardly coupled or since couplings cancel, and a lone layer or chain of such spins never quite orders. So the Monte Carlo's figure is only an estimate: the temperature at which the order spreads across the finite sample that was simulated, or across one of its layers. Whether and where the real crystal orders would depend on its anisotropy and on quantum fluctuations, which are left out.", "The magnons are from linear spin-wave theory without anisotropy. The long waves' speed in the slowest direction couldn't be settled.", "The response is on a k-mesh of 162 points, with a smearing of 0.05 eV.", "On Cu, r²SCAN's magnons are probably too high, as Sr₂CuO₂Cl₂'s are by nearly half.", "The remaining notes are on the crystal's structure and ground state.", "Another structure of this formula, one from the Materials Project in space group I4/mmm too but with its atoms arranged differently, lies 27 meV per atom below the crystal."]}, "run_times": {"this_property": ["r²SCAN single point (14 atoms, 72 k-points, spin-polarised, light settings): 20 s on 4 vCPUs (AMD EPYC).", "r²SCAN single point with exchange couplings (14 atoms, 162 k-points, spin-polarised): 2.0 min on 16 vCPUs (Intel Xeon).", "UppASD, classical Heisenberg Monte Carlo temperature scan with the model's ground state and spin waves (2 spins and 118 couplings per cell, supercells of some thousands of spins): 2.3 min on 2 vCPUs (AMD EPYC).", "Together these used 38 vCPU-minutes."]}}